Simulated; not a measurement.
{"formula": "Mo2RhPt6", "space_group": "C2/m", "property": "optical response and colour of a metal", "method": {"name": "r²SCAN", "program": "dft", "known_error": "In our tests on 21 metals, its reflectance near 633 nm missed the measured one by 4 percentage points in the median, but by 19 to 28 in copper, TiN and AuAl₂, and in an earlier test by 38 in VN."}, "notes": ["The spectrum is that of independent particles, without local fields or spin–orbit coupling. The free electrons' damping isn't calculated, but taken as 0.1 eV. The transitions between bands are smeared by 0.1 eV, and their lifetimes, which would smooth peaks and dips, are left out.", "A reflectance is a flat surface's at normal incidence, and the colour is that of its mirror reflection in daylight. They and ε are means over polarisations. The film is free-standing and has that mean ε, and the sunlight is AM1.5G. The sphere is far smaller than the wavelength, and a value for a range is a mean over photon energy.", "The lowest plasmon is taken as the first energy at which ε₁ rises through zero with an ε₂ under 2, or under 5 if that zero is sharp."], "structure": {"cell": {"a": 8.816, "b": 3.894, "c": 8.335, "beta": 109.14}, "sites": [["Mo", "4i", 0.3329, 0, 0.7744], ["Rh", "2a", 0, 0, 0], ["Pt", "4i", 0.0017, 0, 0.677], ["Pt", "4i", 0.3281, 0, 0.4408], ["Pt", "4i", 0.3321, 0, 0.1048]], "relaxed_in": "r²SCAN", "starting_structure": "a calculated one from the Alexandria database"}, "values": {"unscreened_plasma_energy_of_free_electrons_eV": 3.54, "least_unscreened_plasma_energy_over_polarisations_eV": 2.96, "polarisation_of_plasmon_and_onset": "in the direction in which the crystal conducts best", "lowest_plasmon_eV": null, "interband_onset_eV": null, "reflectance_percent": {"450 nm": 70, "550 nm": 71, "633 nm": 71, "650 nm": 71}, "permittivity_at_633_nm": {"ε1": -11, "ε2": 56}, "interband_ε2": {"0.5 eV": 109, "0.75 eV": 79, "1 eV": 65, "1.25 eV": 61, "1.5 eV": 58, "2 eV": 53, "3 eV": 24, "5 eV": 6.8}, "plasmonic_quality_−ε1/ε2_at_633_nm": 0.19, "colour_CIELAB": {"L*": 87, "a*": 0, "b*": 1, "C*": 1}, "sunlight_absorbed_by_an_opaque_piece_percent": 30, "daylight_through_a_10_nm_film_percent": 8, "width_of_hyperbolic_range_eV": 0.0, "absorption_of_a_small_sphere_in_water_um2_per_um3": {"400 to 700 nm": 6.8, "700 to 1350 nm": 2.2}, "mean_interband_ε2_from_800_to_2500_nm": 71}, "ground_state": {"method": "r²SCAN", "program": "dft", "energy_above_hull_meV_per_atom": 14, "magnetic_order": "none"}, "notes_on_the_results": {"notes": ["The free electrons' plasma energy is 3.54 eV (4.3 at 14° from c, 3.2 along b and 3.0 at 33° from a). The plasmon is given for light polarised in the direction in which the crystal conducts best. That polarisation's ε₁ first rises through zero at 0.77 eV, but with an ε₂ of 66 that is too damped to count as a plasmon. That polarisation has no plasmon up to 24 eV.", "For light polarised in the direction in which the crystal conducts best, the ε₂ of the transitions between bands is already over 1 at 0.3 eV, the lowest energy that is looked at, so no onset is given.", "At 633 nm, depending on the polarisation, the reflectance runs from 69 to 73%, a contrast of 5 points by the unrounded values.", "The absorption of a small sphere of it in water has no strong, clear peak between 0.5 and 5 eV, but rises to 66 μm² per μm³ by 5 eV. The sphere's plasmon needs ε₁ near −3.5 and a small ε₂.", "From 0.3 eV, the lowest energy that is looked at, to 0.78 eV, ε₁ is negative for one polarisation and positive for another, and that is the widest of several such stretches. But to count as hyperbolic it has to be larger in size than ε₂ in both, and no such range is 0.05 eV wide. Within that stretch it comes nearest at 0.47 eV, where ε is −35 + 111i at 29° from c and 39 + 125i at 48° from a."]}, "run_times": {"this_property": ["r²SCAN single point with independent-particle optics (9 atoms, 480 k-points, 240-point k-mesh for the optics, 165 bands, k·p interpolation between the k-points): 3.4 min on 4 vCPUs (AMD EPYC)."]}}